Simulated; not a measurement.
{"formula": "Ni2SiO4", "space_group": "Fd-3m", "property": "relaxed structure and ground state", "method": {"name": "PBEsol", "program": "dft", "in_general": "The crystal is relaxed with density functional theory in a plane-wave PAW code, using PBEsol, a GGA functional, with spin. DFT starts from a learned potential's guess (PET-MAD or PET-OMat) where that lies near the starting structure, and from the starting structure too where the guess goes far. A few collinear magnetic orders are tried wherever a moment survives, and the relaxation keeps the starting symmetry unless such an order lowers it. All this is at 0 K, for perfectly ordered crystals, without zero-point energy, spin–orbit coupling, a Hubbard U or long-range dispersion forces."}, "structure": {"origin_choice": 2, "cell": {"a": 8.015}, "sites": [["Ni", "16c", 0, 0, 0], ["Si", "8b", 0.375, 0.375, 0.375], ["O", "32e", 0.2552, 0.2552, 0.2552]], "relaxed_in": "PBEsol", "starting_structure": "a measured one from the Crystallography Open Database", "before_relaxation": {"space_group": "Fd-3m", "origin_choice": 2, "cell": {"a": 8.045}, "sites": [["Ni", "16c", 0, 0, 0], ["Si", "8b", 0.375, 0.375, 0.375], ["O", "32e", 0.2561, 0.2561, 0.2561]]}}, "values": {"volume_Å3_per_atom": 9.19, "density_g_per_cm3": 5.41, "formation_energy_eV_per_atom": -1.549, "band_gap_eV": 1.07, "least_direct_gap_eV": 1.14, "magnetic_order": "antiferromagnetic", "net_spin_moment_μB_per_formula_unit": 0.0, "largest_atomic_spin_moment_μB": 1.53}, "measured": ["Measured at 293 K: a = 8.045 Å (Yamanaka, Physics and Chemistry of Minerals, 1986; COD 9005817). That crystal was made under high pressure. The relaxed volume is 1.1% smaller. In the measured cell, the relaxed fractional coordinates put every atom within 0.02 Å of its measured place."], "notes_on_the_results": {"notes": ["Relaxed Ni₂SiO₄: space group Fd-3m, 14 atoms in the primitive cell, 9.19 Å³ per atom, 5.41 g/cm³", "Neighbours: Ni has 6 O at 2.05 Å [NiO₆ octahedron]. Si has 4 O at 1.66 Å [SiO₄ tetrahedron]. O has 1 Si at 1.66 Å and 3 Ni at 2.05 Å. The shortest Ni–Ni distance is 2.83 Å, Ni–Si 3.32 Å and Si–Si 3.47 Å.", "Formation energy: −1.549 eV per atom, from ferromagnetic fcc Ni (space group Fm-3m), Si (space group Fd-3m) and O₂ molecules.", "Magnetism: antiferromagnetic, with no net moment. Spins are opposed in 1/3 of the Ni–Ni pairs at 2.83 Å. The spins form (100) layers 2.0 Å apart, two up and two down. The moments within atomic spheres, whose radii are about 0.4 of each atom's shortest bond and so grow with it, are Ni ±1.53; O ±0.15 and ±0.06 μB.", "This is the lowest state found from seven collinear starts. On the structure relaxed from parallel spins, rougher runs with fewer k-points give the states these energies in meV per Ni, by the share of Ni–Ni pairs that are opposed: this order (1/3 at 2.84 Å and 2/3 at 4.91 Å), −15.1; 1/4 at 2.84 Å and half at 4.91 Å, −10.4; 2/3 at 2.84 Å and 1/3 at 4.91 Å, −6.2; parallel, 0. With each relaxed and with the full k-points, this state lies 15.3 meV per Ni below parallel spins. The list leaves out further states, from +15.7 up.", "Band gap (PBEsol): 1.07 eV, indirect. The least direct gap is 1.14 eV. That is in the zone of the magnetic cell, which is twice as large as the crystal's primitive cell and folds its bands."]}, "run_times": {"this_calculation": ["PBEsol single point, 13 runs: from 3 s (14 atoms, 4×4×4 k-mesh, spin-polarised) to 10 s (28 atoms, 54 k-points, spin-polarised, light settings) on 4 vCPUs (AMD EPYC), summing to 71 s.", "PBEsol single point (28 atoms, 216 k-points, spin-polarised): 10 s on 16 vCPUs (AMD EPYC).", "PBEsol relaxation (14 atoms, 5×5×5 k-mesh, spin-polarised, 5 steps): 6 s on 4 vCPUs (AMD EPYC).", "PBEsol relaxation (28 atoms, 216 k-points, spin-polarised, 7 steps): 38 s on 16 vCPUs (AMD EPYC).", "PBEsol single point with band energies, 2 runs (28 atoms, 216 k-points, spin-polarised): 22 s (bands at 12 k-points) and 23 s (bands at 44 k-points) on 16 vCPUs (AMD EPYC).", "Together these used 30 vCPU-minutes."]}}